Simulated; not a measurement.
{"formula": "La2SnO2", "space_group": "I4/mmm", "property": "shifts of the vibrations at Γ with pressure", "method": {"name": "harmonic modes at Γ, from force constants by perturbation theory in r²SCAN, in cells with 2% less and more volume, with the shape and atoms relaxed", "program": "The DFT code, with our own scripts for the modes and their slopes", "known_error": "In our only test on a metal, Sb, the slope was nearly twice the measured one, while in 14 insulators without moments, half of 62 measured slopes, all under 10 cm⁻¹ per GPa, were met within 0.4."}, "notes": ["A Grüneisen parameter is −d ln ν/d ln V, and a slope is that times the frequency over the bulk modulus, both at zero pressure and 0 K.", "In our tests, two codes' Grüneisen parameters differed by up to 0.15 for lines above 170 cm⁻¹, and mostly by up to 0.4 for those from 90 to 150, and none under 90 was compared. For a line near 90 cm⁻¹ that pressure softens fast, they were −5.9 and −4.4.", "In our tests on 20 non-magnetic metals in r²SCAN, 1.5 times the k-points along each axis changed the highest line's Grüneisen parameter by 3% or less in 18, and by 10 and 14% in the other two.", "The k-points can move a metal's low modes far: in our tests a denser mesh raised one by half in one metal, and made a large imaginary one real in another.", "Wavevectors q are in the reciprocal axes of the conventional cell.", "The values leave out spin–orbit coupling."], "caution": "Some of these results are doubtful; see the notes after them.", "structure": {"cell": {"a": 4.011, "c": 14.88}, "sites": [["La", "4e", 0, 0, 0.3334], ["Sn", "2a", 0, 0, 0], ["O", "4d", 0, 0.5, 0.25]], "relaxed_in": "r²SCAN", "starting_structure": "a calculated one from the Alexandria database"}, "values": {"highest_mode_slope_cm-1_per_GPa": 7.1, "highest_mode_gruneisen_parameter": 0.9, "least_gruneisen_parameter_of_modes_from_50_cm-1": 0.59, "modes": [{"frequency_cm-1": 65, "symmetry": "Eu", "allowed_in": "infrared", "gruneisen_parameter": 3.5, "slope_cm-1_per_GPa": 4.0, "kinetic_energy_and_motion": "Sn 72%, La 26%"}, {"frequency_cm-1": 96, "symmetry": "A2u", "allowed_in": "infrared", "gruneisen_parameter": 1.4, "slope_cm-1_per_GPa": 2.4, "kinetic_energy_and_motion": "Sn 72%, La 27%"}, {"frequency_cm-1": 121, "symmetry": "Eg", "allowed_in": "Raman", "gruneisen_parameter": 0.7, "slope_cm-1_per_GPa": 1.4, "kinetic_energy_and_motion": "La 100%"}, {"frequency_cm-1": 200, "symmetry": "A1g", "allowed_in": "Raman", "gruneisen_parameter": 0.83, "slope_cm-1_per_GPa": 2.9, "kinetic_energy_and_motion": "La 100%"}, {"frequency_cm-1": 292, "symmetry": "B1g", "allowed_in": "Raman", "gruneisen_parameter": 0.59, "slope_cm-1_per_GPa": 3.0, "kinetic_energy_and_motion": "O 100%; stretches La–O"}, {"frequency_cm-1": 320, "symmetry": "Eu", "allowed_in": "infrared", "gruneisen_parameter": 1.07, "slope_cm-1_per_GPa": 6.0, "kinetic_energy_and_motion": "O 90%; stretches La–O"}, {"frequency_cm-1": 418, "symmetry": "A2u", "allowed_in": "infrared", "gruneisen_parameter": 0.76, "slope_cm-1_per_GPa": 5.6, "kinetic_energy_and_motion": "O 92%; stretches La–O"}, {"frequency_cm-1": 450, "symmetry": "Eg", "allowed_in": "Raman", "gruneisen_parameter": 0.9, "slope_cm-1_per_GPa": 7.1, "kinetic_energy_and_motion": "O 100%; stretches La–O"}], "bulk_modulus_GPa": 57, "percent_change_of_axes_for_1_percent_of_volume": {"a": 0.29, "c": 0.43}}, "ground_state": {"method": "r²SCAN", "program": "dft", "energy_above_hull_meV_per_atom": 0, "magnetic_order": "none"}, "notes_on_the_results": {"notes": ["If it's really a metal, free electrons largely hide the infrared lines.", "Its harmonic spectrum, by frozen waves, has a mode of 78i cm⁻¹ at q = (1/2, 1/2, 0), so the crystal may distort at 0 K, and all of this is for the undistorted structure."]}, "run_times": {"this_property": ["r²SCAN relaxation in a fixed cell, 5 runs (5 atoms, 800 k-points): from 4 s to 13 s (both of those: 1 step) on 16 vCPUs, summing to 39 s.", "r²SCAN DFPT Γ-point phonons with their ground state, 3 runs (5 atoms, 800 k-points): 6.1 to 8.7 min each on 16 vCPUs (Intel Xeon), summing to 22 min.", "Together these used 6.1 vCPU-hours."]}}